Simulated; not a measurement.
{"formula": "Li2HfO3", "space_group": "C2/c", "property": "orbital make-up of the electronic states", "method": {"name": "r²SCAN, with Löwdin's projections of the states", "program": "our DFT code", "known_error": "In our tests on 61 crystals, our DFT code and VASP agreed within 0.05 eV on a centre and 1 point on a share nine times in ten, but another choice of orbitals often changes a share by 10 to 60% of itself, and typically moves a centre by 0.1 eV, or by 0.3 for an early metal's d and 0.7 for a metal's p."}, "notes": ["Our DFT code projects the states on free atoms' orbitals, made orthogonal by Löwdin's method, and our own script averages over energy, so counts and shares are approximate.", "A shell's centre is the mean energy of the middle 80% of its filled states, over all its element's atoms, and its marks are the means around their 10% and 90% points. Its count includes its share of the bonds, so a formally empty shell has one too.", "What a shell has below the lowest energy that is counted, as in the 2s bands of N, O and F, is left out, so its count can be short.", "Energies are from the valence-band top, and states are counted down to −12 eV. A shell may have gaps between its marks, so its centre is a mean and needn't be a level. Weight in a distant band can pull a mark far out, and the centre too.", "The shares of the highest filled and the lowest empty state are means over any states that are degenerate with them. Those within 0.3 eV can differ, since a flatter band nearby can outweigh that state.", "The rest of the states lies in shells that aren't named, such as most elements' outer s, or in no orbital, as between the atoms. Most metals' empty p shells aren't projected on, so their neighbours' counts and shares take in part of that weight.", "These states are calculated without spin–orbit coupling, which would split Hf 5d.", "The remaining notes are on the crystal's structure and ground state.", "The gap in r²SCAN is typically 20 to 30% too narrow, by our tests."], "structure": {"cell": {"a": 5.363, "b": 8.967, "c": 5.359, "beta": 112.29}, "sites": [["Li", "4e", 0, 0.2407, 0.25], ["Li", "4e", 0, 0.9249, 0.25], ["Hf", "4e", 0, 0.5913, 0.25], ["O", "4c", 0.25, 0.25, 0], ["O", "8f", 0.2298, 0.4243, 0.5135]], "relaxed_in": "r²SCAN", "starting_structure": "a calculated one from the Materials Cloud three-dimensional crystals database, as copied in the data set Massive Atomic Diversity"}, "values": {"filled_shells": {"Hf 5d": {"electrons_per_atom": 1.8, "centre_eV": -2.93, "lower_mark_eV": -3.8, "upper_mark_eV": -1.5}, "O 2p": {"electrons_per_atom": 5.1, "centre_eV": -1.82, "lower_mark_eV": -3.6, "upper_mark_eV": -0.4}}, "shares_within_0.3_eV_of_the_valence_band_top_percent": {"O 2p": 97, "Hf 5d": 1, "the rest": 2}, "shares_within_0.3_eV_of_the_conduction_band_bottom_percent": {"Hf 5d": 86, "O 2p": 10, "the rest": 5}, "shares_of_the_highest_filled_state_percent": {"O 2p": 98, "the rest": 2}, "shares_of_the_lowest_empty_state_percent": {"Hf 5d": 89, "O 2p": 6, "the rest": 5}}, "ground_state": {"method": "r²SCAN", "program": "our DFT code", "energy_above_hull_meV_per_atom": 0, "magnetic_order": "none"}, "run_times": {"this_property": ["Our DFT code, r²SCAN single point with density of states (12 atoms, 180 k-points, 1,859-point k-mesh for the density of states): 17 s on 16 vCPUs (AMD EPYC)."]}}